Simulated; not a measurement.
{"formula": "C10H12Br4N2Pb", "space_group": "C2/m", "property": "spin–orbit splittings at the band edges", "method": {"name": "r²SCAN with spin–orbit coupling", "program": "dft", "known_error": "In our tests on 11 semiconductors with no atom heavier than tellurium, r²SCAN's split-off energies were typically 5% under the measured ones (in Carrier and Wei, arXiv:cond-mat/0403409), while its gaps are usually too narrow, and its spin splittings have had only one test against measurement (Sakano et al., arXiv:1205.3005)."}, "notes": ["The bands, and so the gap, were made self-consistent with spin–orbit coupling, with no atom moved.", "The crystal has an inversion, which with time reversal keeps every level twofold, so no band's spins are split.", "Coordinates of k are in the reciprocal axes of the conventional cell."], "caution": "The crystal's structure or ground state is in some doubt; see the notes after the results.", "structure": {"cell": {"a": 9.33, "b": 27.819, "c": 6.011, "beta": 102.79}, "sites": [["N", "8j", 0.0896, 0.1531, 0.3546], ["H", "8j", 0.0021, 0.0443, 0.26], ["H", "8j", 0.0737, 0.316, 0.3543], ["H", "8j", 0.1644, 0.0457, 0.4781], ["H", "8j", 0.1564, 0.2395, 0.2111], ["H", "8j", 0.1566, 0.153, 0.2351], ["H", "8j", 0.164, 0.0729, 0.2112], ["Pb", "4g", 0, 0.4212, 0], ["C", "8j", 0.0428, 0.282, 0.4172], ["C", "8j", 0.0479, 0.1112, 0.4222], ["C", "8j", 0.0459, 0.1965, 0.4206], ["C", "8j", 0.0886, 0.2398, 0.3362], ["C", "8j", 0.098, 0.0662, 0.3362], ["Br", "4h", 0, 0.4145, 0.5], ["Br", "4i", 0.2668, 0, 0.9093], ["Br", "8j", 0.2346, 0.3444, 0.0455]], "relaxed_in": "r²SCAN+rVV10", "starting_structure": "a measured one from the Crystallography Open Database"}, "values": {"r²SCAN_gap_without_the_coupling_eV": 0.73, "r²SCAN_gap_with_the_coupling_eV": 0.67, "valence_top_at": "near k = (0.29, 0.88, −0.5)", "conduction_bottom_at": "near k = (0.25, 0.92, 0.42)", "valence_spin_splitting_meV": 0, "valence_spin_splitting_coefficient_α_eV_Å": 0, "conduction_spin_splitting_meV": 0, "conduction_spin_splitting_coefficient_α_eV_Å": 0}, "ground_state": {"method": "r²SCAN+rVV10", "program": "dft", "energy_above_hull_meV_per_atom": 160, "magnetic_order": "none"}, "notes_on_the_results": {"notes": ["Without the coupling, neither edge is a threefold level that lies clear of the other bands, so no split-off energy is given.", "The remaining notes are on the crystal's structure and ground state.", "Spin–orbit coupling narrows the gap in r²SCAN+rVV10 little, if at all. In our tests on such compounds of Pb, Bi or Po, that gap was typically 20 to 30% narrower than HSE06's, which may itself be too wide."]}, "run_times": {"this_property": ["r²SCAN single point, 2 runs (58 atoms): 11 s (15 k-points) and 27 s (48 k-points) on 16 vCPUs (AMD EPYC).", "r²SCAN single point with band energies, 2 runs (58 atoms, 40 k-points): 21 s (bands at 31 k-points) and 49 s (bands at 79 k-points) on 16 vCPUs (AMD EPYC).", "r²SCAN+SOC single point with band energies (58 atoms, 20 k-points, with a search for the band edges over many further k-points): 42 s on 16 vCPUs (AMD EPYC).", "Together these used 40 vCPU-minutes."]}}